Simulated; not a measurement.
{"fragment": "CH3CO", "formula": "C2H3O", "face": "η₂-CuAl(001)", "about": "Part of a network of reactions for the thermal atomic layer deposition of CuAl on itself. The slab was cut from the crystal at rev-vdW-DF2's lattice (a = 12.064, b = 4.085, c = 6.914 Å), and is 11.3 Å thick, with its lowest 70% of atoms held and Al and Cu outermost. That cell is monoclinic, with β = 124.9°. In rev-vdW-DF2 it had the lowest surface energy of 43 endings of 6 low-index faces that aren't polar, each in its smallest cell, at chemical potentials midway between those of the film's equilibria with its two neighbouring solids. In rev-vdW-DF2's tests of this slab with Cl, CO and an adatom, a finer k-mesh than the energies' moved an energy of adsorption by up to 0.02 eV (1.6%), a wider cell (where the site was the same) by 0.01 eV (1.1%), and more held layers by 0.05 eV (3.6%), where the percentages are of those energies' mean size. The film is taken to be this form of the crystal, though it may grow in another, or be amorphous.", "method": "Plane-wave PAW DFT. rev-vdW-DF2 made the structures and vibrations, from starts that learned potentials proposed, and r²SCAN+rVV10, optB88-vdW and RPBE are single points on those structures. optB88-vdW is close kin to rev-vdW-DF2, so their agreement shows little, and RPBE has no dispersion, so it binds large fragments too weakly. A star marks what is adsorbed. Each fragment is alone in its cell on a clean face, where a film that grows is crowded and rough. Energies are electronic, with no zero-point energy unless they say so. The slab is Al60Cu55, with its lowest 80 atoms held, in a cell of 1.23 nm² by 27.5 Å, with a dipole correction. Its k-mesh is 2×2 shifted for structures and 3×3 shifted for energies, which are extrapolated from a Gaussian smearing of 0.2 eV. Each energy had a search for lower electronic states. rev-vdW-DF2's also tested for a magnet, and the other methods have spin only where it found one. Free molecules and solids were relaxed in rev-vdW-DF2 too, in cells and meshes of their own, and each method has one cutoff for them and the slab. Atoms count as bonded within 1.22 times the sum of their covalent radii plus 0.1 Å, and hollows of different stacking aren't told apart. Wavenumbers are with the slab held still, so by the reduced mass the stretch of a bond to one of its atoms is too low, by up to about half where that atom is much the lighter.", "search": "The learned potential PET-MAD relaxed 112 starts, which were made by docking it at random sites. It then tried 64 changes to the lowest. Another learned potential relaxed 144 more starts. DFT relaxed 5 of the proposed structures.", "known_errors": ["Against 9 binding energies of H, O and small molecules on Ru, Rh and Ir, derived from measurements, the mean absolute error was 0.33 eV (29% of the mean size) in rev-vdW-DF2, 0.49 (43%) in r²SCAN+rVV10, 0.33 (29%) in optB88-vdW and 0.29 (25%) in RPBE. In rev-vdW-DF2, all of them were too strong. RPBE's error is mostly that of NH₃ and two alkanes, which it binds too weakly or not at all. In rev-vdW-DF2, 7 differences between them of over 0.2 eV (0.61 on average) were 25% off, and 100% had the right sign. So rev-vdW-DF2 missed our pass mark (0.2 eV and 25%, with differences under 50% off and 85% right in sign). Trends between faces are barely tested. No measured case had a halogen, a precursor or a large ligand, or was on Mo or a compound.", "A random 75 early fragments were searched again, about three times as hard and from another seed. In rev-vdW-DF2 that found a state over 0.1 eV lower (3% of a mean formation energy) in 6 of them, by at most 0.8 eV. The larger ones among them had had about 50 to 65 starts on PET-MAD, where later ones have 112."], "formation_energy_eV": {"reaction": "2 CH4(g) + H2O(g) → CH3CO* + 3.5 H2(g)", "rev-vdW-DF2": 1.28, "r²SCAN+rVV10": 1.56, "optB88-vdW": 1.09, "RPBE": 2.03, "range": "0.94 eV, 63% of their mean size (0.47 eV without RPBE)", "signs": "agree"}, "in_rev-vdW-DF2": {"bonded": "C to 1 Al; O to 1 Al", "bonds_to_the_slab_Å": {"C5–Al(s)": [2.04], "O6–Al(s)": [1.88]}, "own_bonds_Å": {"C1–H2": 1.1, "C1–H3": 1.11, "C1–H4": 1.1, "C1–C5": 1.5, "C5–O6": 1.29}, "bader_charge_e": -1.03, "bader_charges_e": {"C1": -0.0, "H2": 0.02, "H3": 0.04, "H4": 0.03, "C5": 0.19, "O6": -1.31}, "work_function_eV": {"clean": 4.09, "with_it": 3.89}, "largest_move_of_a_slab_atom_Å": 0.41, "poses_and_their_eV_above_it_on_the_structures_mesh": [["C to 1 Al; O to 1 Al", 0.0], ["C to 1 Al; O to 1 Al", 0.02], ["C to 2 Al and 1 Cu; O to 2 Al", 0.28], ["C to 1 Al and 1 Cu; O to 1 Al", 0.55]], "structure_Å": "C1 0.00 0.00 3.25; H2 -0.78 -0.77 3.29; H3 -0.43 0.93 3.68; H4 0.86 -0.29 3.89; C5 0.42 0.30 1.85; O6 1.60 0.81 1.74; Al(s) -0.73 -0.12 0.22; Al(s) 2.41 1.36 0.14"}, "run_times": ["a search for a fragment's poses with the learned potential PET-MAD (121 atoms): 581 s on 16 vCPUs (Intel Xeon).", "relaxations with a learned potential, and not DFT (121 atoms): 31 s on one shared H100.", "rev-vdW-DF2 relaxation of a slab, 6 runs (115 to 121 atoms): 109 to 679 s each on 16 vCPUs (AMD EPYC, Intel Xeon).", "rev-vdW-DF2 single point on a slab, with a search for lower electronic states, 3 runs (115 to 121 atoms): 61 to 696 s each on 16 vCPUs (AMD EPYC, Intel Xeon).", "r²SCAN+rVV10 single point on a slab, with a search for lower electronic states, 2 runs (115 to 121 atoms): 171 to 295 s each on 16 vCPUs (AMD EPYC).", "optB88-vdW single point on a slab, with a search for lower electronic states, 2 runs (115 to 121 atoms): 74 to 266 s each on 16 vCPUs (AMD EPYC, Intel Xeon).", "RPBE single point on a slab, with a search for lower electronic states, 2 runs (115 to 121 atoms): 43 to 55 s each on 16 vCPUs (AMD EPYC).", "rev-vdW-DF2 force constants of an adsorbate by finite differences in the DFT code (121 atoms): 1,574 s on 16 vCPUs (Intel Xeon)."]}